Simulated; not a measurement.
{"formula": "La4CoIn12", "space_group": "Im-3m", "property": "orbital make-up of the electronic states", "method": {"name": "r²SCAN, with Löwdin's projections of the states", "program": "our DFT code", "known_error": "In our tests on 61 crystals, our DFT code and VASP agreed within 0.05 eV on a centre and 1 point on a share nine times in ten, but another choice of orbitals often changes a share by 10 to 60% of itself, and typically moves a centre by 0.1 eV, or by 0.3 for an early metal's d and 0.7 for a metal's p."}, "notes": ["Our DFT code projects the states on free atoms' orbitals, made orthogonal by Löwdin's method, and our own script averages over energy, so counts and shares are approximate.", "A shell's centre is the mean energy of the middle 80% of its filled states, over all its element's atoms, and its marks are the means around their 10% and 90% points. Its count includes its share of the bonds, so a formally empty shell has one too.", "Energies are from the Fermi level, and states are counted down to −12 eV, or −17 for La 5d, In 5s and In 5p. A shell may have gaps between its marks, so its centre is a mean and needn't be a level. Weight in a distant band can pull a mark far out, and the centre too.", "Densities of states are of both spins, and are converged to about 5%, except beside narrow peaks and in dips. Those at the Fermi level are averaged over about 0.1 eV, so beside a steep edge they take in its tail.", "The rest of the states lies in shells that aren't named, such as most elements' outer s, or in no orbital, as between the atoms. Most metals' empty p shells aren't projected on, so their neighbours' counts and shares take in part of that weight.", "The d shell of La is wide enough to take in part of the neighbours' states, so its weight in the filled states and at the Fermi level can be too high.", "The f shell of La is empty in the free atom, so its count is mixed in from other states, and its weight in the filled states and at the Fermi level depends much on the projection.", "These states are calculated without spin–orbit coupling, which would split In 5p.", "The remaining notes are on the crystal's structure and ground state.", "r²SCAN puts the magnetic metals Cr, Fe and Co too low in energy beside many of their compounds, so one that has been made can seem unstable, most of all where that element is among its competing phases."], "caution": "The crystal's structure or ground state is in some doubt; see the notes after the results.", "values": {"filled_shells": {"La 5d": {"electrons_per_atom": 2.5, "centre_eV": -2.12, "lower_mark_eV": -5.7, "upper_mark_eV": -0.4}, "La 4f": {"electrons_per_atom": 0.1, "centre_eV": -1.21, "lower_mark_eV": -4.0, "upper_mark_eV": -0.1}, "Co 3d": {"electrons_per_atom": 8.0, "centre_eV": -1.5, "lower_mark_eV": -2.6, "upper_mark_eV": -0.4}, "In 5s": {"electrons_per_atom": 1.1, "centre_eV": -5.3, "lower_mark_eV": -7.8, "upper_mark_eV": -2.4}, "In 5p": {"electrons_per_atom": 1.9, "centre_eV": -2.58, "lower_mark_eV": -6.6, "upper_mark_eV": -0.6}}, "states_at_the_fermi_level_per_eV_per_atom": 0.41, "mean_states_per_eV_per_atom_in_ranges_from_the_fermi_level": {"−1.5 to 0 eV": 0.71, "−0.3 to 0 eV": 0.54, "0 to 0.3 eV": 0.35, "0 to 1.5 eV": 0.54}, "shares_at_the_fermi_level_percent": {"In 5p": 37, "La 5d": 25, "Co 3d": 18, "In 5s": 11, "La 4f": 6, "the rest": 3}, "states_at_the_fermi_level_per_eV_per_atom_of_its_element": {"La 5d": 0.44, "La 4f": 0.1, "Co 3d": 1.27, "In 5s": 0.062, "In 5p": 0.21}}, "structure": {"cell": {"a": 9.542}, "sites": [["La", "8c", 0.25, 0.25, 0.25], ["Co", "2a", 0, 0, 0], ["In", "12d", 0.25, 0, 0.5], ["In", "12e", 0.274, 0, 0]], "relaxed_in": "r²SCAN", "starting_structure": "a calculated one from the Alexandria database"}, "ground_state": {"method": "r²SCAN", "program": "our DFT code", "energy_above_hull_meV_per_atom": 30, "magnetic_order": "antiferromagnetic"}, "notes_on_the_results": {"notes": ["Within 1.5 eV of the Fermi level the density of states, per eV and atom and averaged over about 0.1 eV, is highest (1.02) at −1.40 eV. It stays above half of that from −2.28 to −0.12 eV, which reaches beyond those 1.5 eV. Within 1.5 eV of the Fermi level it is lowest (0.32) at +0.20 eV.", "The remaining notes are on the crystal's structure and ground state.", "Only some starts reach its moments, and DFT often gives such a metal moments that the real one lacks, so this one's may not be real.", "In its magnetic order, a distortion shifts atoms by up to 0.01 Å, which is averaged out in the structure that is given."]}, "run_times": {"this_property": ["Our DFT code, r²SCAN single point with density of states (34 atoms, 75 k-points, 405-point k-mesh for the density of states, spin-polarised): 4.5 min on 16 vCPUs (AMD EPYC)."]}}